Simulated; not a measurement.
{"material": "amorphous Hf₅₃Al₂₅Zr₂₂ oxide", "nominal_atomic_percent": {"Al": 8.7, "Hf": 18.43, "O": 65.22, "Zr": 7.65}, "how_its_cells_were_made": "The learned potential PET-MAD-S 1.6 cooled 6 melts of about 100 atoms (starting temperature 4200 to 4500 K) at 93 to 99 K/ps, with its pressure corrected to DFT's, to 45% of their starting temperature, and then to 300 K in a few ps. VASP, in r²SCAN+rVV10 without spin, then relaxed each glass's atoms and volume at 0 K. Springs kept the hot anions from pairing. So fast a quench leaves more disorder than a real glass has, and the composition may really crystallise or unmix.", "cell": "Number 3 of 6. One cell's values scatter about the glass's.", "atoms_in_the_cell": {"Al": 8, "Hf": 18, "O": 64, "Zr": 8}, "structure": {"method": "A learned potential's quench, last relaxed in r²SCAN+rVV10 by our DFT code.", "cubic_cell_side_angstrom": 10.534, "positions_angstrom": {"Al": [[3.99, 7.25, 0.68], [10.47, 3.64, 9.62], [4.94, 6.51, 4.21], [7.87, 9.96, 8.95], [9.36, 6.83, 3.63], [9.66, 8.95, 6.81], [5.54, 8.92, 3.22], [4.05, 0.86, 3.07]], "Hf": [[2.49, 0.41, 6.26], [7.05, 4.36, 9.48], [3.5, 4.01, 10.26], [4.08, 6.09, 7.33], [6.99, 4.44, 5.14], [5.43, 1.81, 7.99], [6.44, 5.9, 1.64], [6.46, 9.39, 6.1], [2.19, 9.38, 1.65], [0.46, 9.91, 9.42], [8.52, 9.56, 1.38], [1.2, 2.15, 1.77], [1.67, 7.92, 5.09], [10.25, 3.0, 4.67], [7.14, 1.54, 3.52], [5.61, 10.53, 0.54], [6.79, 7.21, 8.59], [9.95, 10.21, 4.15]], "O": [[5.06, 7.32, 2.32], [8.37, 3.29, 3.48], [7.98, 8.54, 7.62], [4.59, 5.52, 0.62], [9.12, 9.12, 10.09], [7.48, 0.43, 10.5], [3.38, 4.18, 3.73], [8.69, 3.68, 6.12], [10.2, 2.69, 0.63], [1.07, 2.02, 6.04], [7.12, 6.58, 10.42], [8.58, 6.0, 2.2], [0.58, 6.54, 3.67], [3.06, 4.59, 6.41], [10.25, 7.43, 5.9], [3.16, 6.73, 4.29], [4.02, 9.1, 0.42], [8.49, 9.45, 5.45], [3.04, 9.27, 5.47], [3.64, 7.39, 9.3], [0.7, 0.15, 0.82], [2.32, 7.2, 7.04], [6.21, 10.47, 4.36], [2.88, 5.16, 8.8], [0.39, 5.23, 8.46], [2.32, 3.9, 1.36], [6.22, 5.43, 3.53], [8.88, 1.38, 5.12], [0.53, 4.49, 5.83], [9.51, 0.04, 8.05], [8.02, 5.68, 7.93], [5.84, 8.0, 4.68], [3.5, 1.41, 4.62], [0.54, 9.84, 5.86], [5.87, 3.17, 6.57], [8.47, 5.93, 4.92], [4.59, 0.64, 9.51], [5.61, 5.53, 8.51], [3.99, 9.65, 2.9], [8.7, 0.58, 2.58], [2.21, 10.2, 8.26], [3.42, 2.19, 7.2], [1.41, 8.44, 10.39], [7.45, 2.67, 8.56], [4.74, 10.51, 6.98], [2.86, 1.0, 1.76], [9.04, 4.55, 10.17], [0.33, 3.96, 2.91], [5.57, 1.27, 2.16], [7.07, 0.45, 7.55], [5.16, 3.15, 9.58], [6.21, 9.08, 9.44], [6.99, 4.03, 1.04], [1.18, 9.21, 3.36], [9.2, 8.53, 3.01], [5.28, 7.94, 7.29], [2.49, 7.06, 1.6], [0.48, 1.43, 3.51], [10.19, 2.73, 8.16], [5.93, 2.94, 4.2], [0.13, 8.24, 8.21], [1.74, 3.06, 9.52], [5.3, 5.54, 5.73], [6.65, 9.2, 1.83]], "Zr": [[1.53, 6.96, 8.89], [8.71, 1.83, 7.22], [1.66, 3.49, 7.42], [2.09, 5.45, 2.88], [4.12, 9.33, 8.64], [9.02, 4.1, 1.66], [9.63, 5.64, 6.69], [4.13, 3.26, 5.31]]}}, "density": {"method": "The volume that VASP's r²SCAN+rVV10 gave after the learned potential's quench.", "known_error": "It was 4% from the measured density (root mean square) in 45 oxide glasses and dense films.", "g_per_cm3": 7.36}, "thermal_conductivity": {"method": "Calculated by the harmonic theory of Allen and Feldman, in r²SCAN+rVV10 without spin, by our plane-wave PAW DFT code. That relaxed the cell's atoms again at its volume, to 0.003 eV/Å, and found its force constants by perturbation theory, at 500 eV and Γ. They were interpolated to 4×4×4 wavevectors, with the long-ranged forces of the Born charges. A mode's diffusivity sums its couplings to the others by the heat flux, and we gave that sum's delta function a Gaussian's standard deviation of 1.3 meV, which is four spacings of the lower half of the modes. The modes have Bose–Einstein statistics, and the structure is frozen at every temperature. Anharmonicity, the long free paths of sound waves, any electrons' heat and a film's interfaces are left out.", "known_error": "It usually reads low, and it failed its check on films. For about 55 bulk oxide glasses at room temperature, it gave a median 0.8 of the measured value, and 0.65 to 1.1 for eight in ten. About a quarter of those were measured as diffusivities, which we multiplied by our own heat capacities. For 19 oxide and nitride films the median was 0.8 too, but that range was 0.5 to 1.6, and it predicted the changes between one laboratory's films no better than assuming none. In–Zn and In–Ga–Zn oxides read 0.45 to 0.75, and no oxide of Hf or Zr could be checked. Other temperatures are nearly unchecked, and the cold values can be much lower still, as Si₃N₄'s was at 100 K.", "at_300_k_w_per_m_k": 0.881, "along_x_y_and_z_at_300_k_w_per_m_k": [0.857, 0.878, 0.908], "by_temperature_w_per_m_k": {"100 K": 0.383, "150 K": 0.56, "200 K": 0.701, "250 K": 0.805, "300 K": 0.881, "400 K": 0.977, "500 K": 1.03, "600 K": 1.06}}, "dielectric_response": {"method": "Perturbation theory in r²SCAN+rVV10 by our DFT code, on a shifted 2×2×2 mesh, with the ions' part from the harmonic modes at Γ. One soft mode can dominate that part in a cell.", "known_error": "These weren't themselves checked against measurements. In 356 oxide cells both constants were a median 2% above those of a method in VASP, whose static constant erred by about 25% against measured oxides. That one was 1.6 to 1.8 times too high for five of nine films with much La or Zr, and only 0.4 to 0.6 of the four highest measured constants, those of Nb₂O₅, SrTa₂O₆, LaLuO₃ and a bismuth borate.", "electronic_dielectric_constant": 4.2, "static_dielectric_constant": 17.4, "mean_born_charges_e": {"Al": 3.06, "Hf": 4.96, "O": -2.4, "Zr": 4.94}}, "run_times": ["r²SCAN+rVV10 relaxation, perturbation theory with a field and Allen–Feldman sums in our DFT code (98 atoms): 602 s on 16 vCPUs (AMD EPYC)."]}